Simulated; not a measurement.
{"formula": "GeS2", "space_group": "Fdd2", "property": "surface energy and band edges", "of": {"face": "(1 0 0)", "terminations": ["S, with 2 Ge at 0.40 Å beneath it as cut", "S, with S at 0.12 Å and Ge at 0.70 Å beneath it as cut"]}, "method": {"name": "r²SCAN+rVV10 on a slab", "program": "dft"}, "notes": ["The cut breaks 5.2 Ge–S (2.22 to 2.23 Å) bonds per nm², for the two new faces together.", "The slab's two sides differ, so its energy and stress are their means, and any pair of numbers is in the order of the terminations.", "The slab is bare and stoichiometric. A learned potential (PET-OMat) chose its cut.", "The remaining notes are on the crystal's structure and ground state.", "The gap in r²SCAN+rVV10 is typically 20 to 30% too narrow, by our tests."], "caution": "Some of these results are doubtful; see the notes after them.", "structure": {"cell": {"a": 11.762, "b": 22.525, "c": 6.885}, "sites": [["Ge", "8a", 0, 0, 0], ["Ge", "16b", 0.1243, 0.1124, 0.2664], ["S", "16b", 0.0497, 0.4258, 0.3032], ["S", "16b", 0.0595, 0.3716, 0.8174], ["S", "16b", 0.0907, 0.2712, 0.4115]], "relaxed_in": "r²SCAN+rVV10", "starting_structure": "a calculated one from the Materials Project", "slab": {"atoms": 72, "thickness_A": 23.5, "surface_cell": {"a": 6.89, "b": 11.78, "gamma": 73.0}}}, "values": {"mean_surface_energy_J_per_m2": null, "ionisation_energy_eV": null, "electron_affinity_eV": null}, "ground_state": {"method": "r²SCAN+rVV10", "program": "dft", "energy_above_hull_meV_per_atom": 6, "magnetic_order": "none"}, "notes_on_the_results": {"notes": ["As cut, the slab has an electric field inside, from a polar cut or from charge that passes between its sides, and it wasn't relaxed. Another termination of this face needn't have one. Such a field tilts a slab's levels, and makes its energy depend on its thickness. So its figures are unreliable, and none is given as a value.", "The remaining notes are on the crystal's structure and ground state.", "The crystal's relaxation began in space group P1 with 18 atoms in the primitive cell, and ended within 0.03 Å of the higher symmetry of space group Fdd2.", "The crystal lies 6 meV per atom above another structure of this formula, a measured one (COD 1528803) in space group I-42d."], "on_the_method": {"known_error": "None applies, since it gives no value."}}, "run_times": {"this_property": ["The learned potential PET-OMat, first guess at the structure, which DFT may not use (18 atoms): 10 s on 4 vCPUs (AMD EPYC).", "The learned potential PET-OMat, screening and relaxations of candidate slabs, 4 runs (at most 128 atoms): from 73 s (1 face) to 9.4 min (13 faces) on 16 vCPUs (AMD EPYC), summing to 16 min.", "r²SCAN+rVV10 single point, 28 runs: from 7 s (18 atoms, 30 k-points) to 9.9 min (108 atoms, 25 k-points, cell with vacuum) on 16 vCPUs (Intel Xeon), summing to 59 min.", "r²SCAN+rVV10 relaxation in a fixed cell, 6 runs (cell with vacuum): from 61 s (54 atoms, 6 k-points, 8 steps) to 4.8 min (108 atoms, 6 k-points, 10 steps) on 16 vCPUs (Intel Xeon), summing to 16 min.", "r²SCAN+rVV10 single point with band energies, 4 runs: from 9 s (18 atoms, 24 k-points, bands at 1 k-point) to 4.5 min (108 atoms, 6 k-points, bands at 17 k-points, cell with vacuum) on 16 vCPUs (Intel Xeon), summing to 11 min.", "r²SCAN+rVV10 single point with band energies (18 atoms, 18 k-points, bands at 1 k-point): 31 s on 4 vCPUs (Intel Xeon).", "HSE06 single point with band energies (18 atoms, 24 k-points, bands at 4 k-points): 48 s on 32 vCPUs (Intel Xeon).", "HSE06 single point, 2 runs (4 k-points, cell with vacuum): 64 s (36 atoms) and 6.5 min (72 atoms) on 16 vCPUs (Intel Xeon).", "Together these used 30 vCPU-hours.", "These runs were for 5 cuts of its faces together."]}}